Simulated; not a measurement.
{"formula": "EuOI", "space_group": "P4/nmm", "property": "dilute substitutional solute", "of": {"solute": "Co"}, "method": {"name": "r²SCAN+rVV10 supercell, relaxed in a fixed cell and corrected for its strain", "program": "dft", "known_error": "In pure non-magnetic metals, plain r²SCAN missed 22 measured heats of solution by 0.13 eV on average and up to 0.5, 32 changes of volume by 0.6 Å³ and up to 3.8, with transition metals' the worst, and 18 bindings with a vacancy by 0.07 eV and up to 0.2, and all three heats at saturation were 0.3 to 0.7 eV too high; no compound was checked; no magnet was checked in this functional."}, "notes": ["One atom of Co took the place of one of O or Eu or I in a ferromagnetic supercell of 48 atoms that repeats every 11.3 Å, and the atoms were relaxed in the fixed cell. Each of three unlike sites was calculated.", "The values leave out spin–orbit coupling.", "The remaining notes are on the crystal's structure and ground state.", "r²SCAN can make the volume of a compound of divalent Eu 5% too small. It also binds trivalent Eu too weakly, by about 0.6 eV for each Eu atom beyond its usual error, in our test against measurement."], "caution": "Some of these results are doubtful; see the notes after them.", "structure": {"origin_choice": 2, "cell": {"a": 3.98, "c": 9.267}, "sites": [["Eu", "2c", 0.25, 0.25, 0.1236], ["O", "2a", 0.75, 0.25, 0], ["I", "2c", 0.25, 0.25, 0.6694]], "relaxed_in": "r²SCAN+rVV10", "starting_structure": "a measured one from the Crystallography Open Database"}, "values": {"heat_of_solution_from_its_element_eV": null, "heat_of_solution_at_saturation_eV": null, "change_of_volume_Å3_per_solute_atom": null}, "ground_state": {"method": "r²SCAN+rVV10", "program": "dft", "energy_above_hull_meV_per_atom": 0, "magnetic_order": "ferromagnetic"}, "notes_on_the_results": {"notes": ["Those differ slightly, which adds to the error of any difference between the runs, and can by itself fail a check.", "With the Co on O, a check fails. It seems to shift the Fermi level of so small a supercell, which can make its energy far too high. So the numbers below are only as calculated, and none counts as a value.", "Its heat of solution on O is −0.09 eV, counted from ferromagnetic fcc Co (space group Fm-3m, lower in r²SCAN+rVV10 than its usual form), so dissolving it gives off heat. By these energies the host can't form from its gas at 1000 K and 1 bar, so that is in the growth that needs the least of it, with a chemical potential, counted from the element at 0 K, of −2.54 eV for O, in equilibrium with solid Eu₂O₂I from our own calculations and solid EuI₂ from the Materials Project. The heat would be 0.43 eV on Eu and 1.50 eV on I. So those differences needn't be site preferences. The Co prefers the site of O to that of Eu by 1.26 eV where the host is grown poorest in O, and the site of Eu to that of O by 0.20 eV where it is poorest in Eu or I. None of the compounds of Co that were calculated would form first in that growth, so the heat at saturation is the same. With little or no cost even then, it may dissolve far beyond the dilute limit, or form a compound that isn't listed. r²SCAN puts the magnetic metal Co too low in energy beside many of its compounds, so a heat that is counted from it may be some tenths of an eV too high, above all where the solute loses its moment.", "With the Co on O, relaxing moves the nearest atoms: 4 Eu by 0.03 to 0.33 Å outwards. The Co ends 2.16 Å off the site, and as nearest neighbours has 4 O at 2.00 to 2.06 Å. By the cell's stress and the host's bulk modulus, each atom of Co would swell the crystal by 15.9 Å³, or 65% of a mean atom's volume. For the fixed cell's strain, 0.03 eV has been taken off its energy there. For a large misfit, larger cells changed the heats by up to 0.2 eV in our three tests, and may change them by more. The Co has a moment of 2.41 μB, against the host's. It changes the crystal's net moment by +0.89 μB.", "On Eu the Co would change the volume by −6.4 Å³, ends 1.07 Å off the site, has a moment of 1.85 μB against the host's, and has 4 O at 1.82 Å.", "With the Co on I, a check fails. It seems to shift the Fermi level of so small a supercell, which can make its energy far too high. That bears only on a much dearer site's figure.", "No site between the atoms was calculated. Each cell was relaxed again after the Co had been pushed 0.3 Å off its place, so that no symmetry could hold it. That lowered the cell's energy by 1.97 eV for the lone Co on O and 0.78 eV for the lone Co on I, and the results above are for those forms. A lower form may still have been missed. Zero-point motion and the entropy of vibrations are left out.", "The remaining notes are on the crystal's structure and ground state.", "Its Eu has a moment of about 6 μB, which marks it as trivalent, or nearly so. The real trivalent ion has no moment in its ground state, since its orbital moment, which is left out here, cancels its spin. r²SCAN+rVV10 also puts its one empty majority-spin 4f level at or just above the Fermi level, which closes any real gap or makes it far too narrow.", "r²SCAN puts europium's filled 4f states too high, which often closes a gap, and then makes its magnetic order unreliable. In that functional the crystal's electrons nearly fill whole bands, so the real one may well be a semiconductor.", "Spin–orbit coupling takes the ground state's density of states at the Fermi level from 0.68 to 0.99 per eV per atom. So large a change may come from a sharp peak, and is then unreliable.", "r²SCAN+rVV10 can choose the wrong magnetic order in a metal."]}, "run_times": {"this_property": ["Choice of a supercell: 2 s on 16 vCPUs (AMD EPYC).", "r²SCAN+rVV10 single point, 14 runs (spin-polarised): from 13 s (6 atoms, 1,000 k-points) to 7.1 min (48 atoms, 16 k-points) on 16 vCPUs (Intel Xeon), summing to 40 min.", "r²SCAN+rVV10 single point, 2 runs (48 atoms, 5×5×5 k-mesh, spin-polarised): 11 to 21 min each on 32 vCPUs (Intel Xeon).", "r²SCAN+rVV10 relaxation in a fixed cell, 12 runs (48 atoms, 16 k-points, spin-polarised): from 91 s (5 steps) to 18 min (26 steps) on 16 vCPUs (Intel Xeon), summing to 56 min.", "r²SCAN+rVV10 single point, 2 runs (48 atoms, 16 k-points, spin-polarised): 17 to 55 min each on 16 vCPUs (Intel Xeon).", "r²SCAN+rVV10 single point (48 atoms, 5×5×5 k-mesh, spin-polarised): 2.1 h on 32 vCPUs (Intel Xeon).", "r²SCAN+rVV10 single point, with its SCF unconverged (48 atoms, 5×5×5 k-mesh, spin-polarised): 73 min on 16 vCPUs (Intel Xeon).", "Together these used 147 vCPU-hours.", "Its runs, timed or not, include those on the perfect crystal, but not any shared ones behind its elements' energies and its competing phases."]}}